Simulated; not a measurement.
{"formula": "KAuUTe3", "space_group": "Cmcm", "property": "refractive index and optical absorption", "method": {"name": "r²SCAN+rVV10 by independent particles, moved to HSE06's gap, without excitons, local fields, phonons or spin–orbit coupling", "program": "dft", "known_error": "We have no test on magnets, and in our tests on 54 other crystals with direct gaps over 1.2 eV, it missed the refractive index measured below the gap by 3% on average."}, "notes": ["Spin–orbit coupling, which is left out, splits a partly filled f shell, and may change the gap and this spectrum markedly.", "The onsets share the error of HSE06's gap. We have no test on such magnets, and in our tests on four magnetic dioxides of actinides HSE06 missed the measured gap by 0.3 eV on average.", "The remaining notes are on the crystal's structure and ground state.", "A partly filled 5f shell has several states in r²SCAN, and a calculation can end in one that is up to 0.1 eV per atom above the lowest, with another gap and another ranking of the magnetic orders.", "The ground state's moments on uranium are the spins alone, without the orbital moments that spin–orbit coupling brings. The real moments on uranium, and their order, may be quite different, or they may vanish.", "With moments on an open 5f shell, the gap in r²SCAN+rVV10 was typically one to two thirds of HSE06's in our tests, both without spin–orbit coupling, which may narrow them.", "With spin–orbit coupling a gap in r²SCAN+rVV10 is usually too narrow, so it needn't be nearer the real one than the gap without.", "r²SCAN+rVV10 can choose the wrong magnetic order, or give one to a crystal that really has none."], "caution": "Some of these results are doubtful; see the notes after them.", "values": {"refractive_index_at_long_wavelengths": 2.88, "electronic_permittivity": 8.31, "refractive_index_at_589_nm": 3.42, "refractive_index_at_589_nm_by_polarisation": {"along a": 3.5, "along b": 3.08, "along c": 3.68}, "birefringence_at_long_wavelengths": 0.363, "birefringence_at_589_nm": 0.596, "abbe_number": null, "onset_of_direct_absorption_at_1_per_μm_eV": 1.68, "onset_above_band_gap_eV": 0.42, "onset_of_direct_absorption_at_10_per_μm_eV": 2.14, "direct_absorption_at_589_nm_per_μm": 8.0, "efficiency_of_an_ideal_solar_cell_0.5_μm_thick_by_direct_absorption_percent": 20.8}, "structure": {"cell": {"a": 4.361, "b": 15.515, "c": 11.35}, "sites": [["K", "4c", 0, 0.2436, 0.25], ["Au", "4c", 0, 0.5359, 0.25], ["U", "4a", 0, 0, 0], ["Te", "4c", 0, 0.9237, 0.25], ["Te", "8f", 0, 0.3635, 0.5523]], "relaxed_in": "r²SCAN+rVV10", "starting_structure": "a calculated one from the Open Quantum Materials Database"}, "ground_state": {"method": "r²SCAN+rVV10", "program": "dft", "energy_above_hull_meV_per_atom": 0, "magnetic_order": "antiferromagnetic"}, "notes_on_the_results": {"notes": ["Every transition is moved up by 0.83 eV, which makes the least direct gap 1.46 eV, as in HSE06. The band gap in HSE06 is 1.25 eV, and without phonons nothing is absorbed between the two.", "The transition across r²SCAN+rVV10's least direct gap is forbidden or nearly so: its Kane energy 2|p|²/m is under 0.01 eV. The first transition at that point whose mean Kane energy is 1 eV or more lies 2.60 eV higher.", "Some polarisation reaches 1 per μm at 1.66 eV, and at 1.77 eV all of them do, a spread of 0.12 eV. By axis, it is first reached at 1.67 eV along a, 1.77 eV along b and 1.66 eV along c.", "Up to 8 eV, the mean ε₂, smoothed by 0.1 eV, has peaks of 6.2 at 2.8 eV, 11 at 4.8 eV and 7.9 at 6.8 eV.", "Light of 589 nm lies above the direct gap, so the index there is the real part of a complex one, which we haven't tested and which can change fast with the wavelength. The mean index rises by 0.1392 from 656 to 486 nm, for an Abbe number of 17.4, which doesn't count, since the crystal absorbs at or near those wavelengths.", "The mean indices, the absorption, its onsets and the efficiency are from n and k averaged over the three principal polarisations, whose permittivities are the eigenvalues of the complex tensor. The electronic permittivity is the mean of those eigenvalues in the static limit, and so needn't be the mean index squared. At 589 nm the three polarisations have indices of 3.08, 3.50 and 3.68, and coefficients 4πk/λ of 1.6, 6.4 and 16 per μm. Where the polarisations differ much, a real film or powder can be far from their mean, depending on its grains' size and orientation.", "Sunlight (AM1.5G) offers 37.5 mA/cm² above the band gap of 1.25 eV, of which a film 500 nm thick on a mirror, with no reflection at its front, absorbs 24.0 by direct transitions. With only the radiative loss of a perfect absorber with that gap, a film's efficiency would be 20.8%. That is as uncertain as the absorption near the edge.", "The shift exceeds the gap that it corrects, so the strength of the absorption near the edge is uncertain. Where that absorption is strong, the index is uncertain too, even at long wavelengths. In a magnet one shift for all transitions is crude, and those within an ion's own shell, which colour many such crystals, are missing. With uranium, spin–orbit coupling could lower the edge by anything from almost nothing to about 1.2 eV, and no value from this spectrum is corrected for that. If p, d or f levels of Au, uranium and Te form a band edge, spin–orbit coupling mixes them, which can brighten a weak or forbidden transition, though not one that parity forbids, and can shrink the spread between polarisations. r²SCAN+rVV10 misplaces the f levels of uranium, so the transitions from or to them are unreliable.", "The remaining notes are on the crystal's structure and ground state.", "The ground state's band edges weren't searched for again with spin–orbit coupling, so its gap with that may be too wide."]}, "run_times": {"this_property": ["HSE06 single point with band energies, 2 runs (24 atoms, 12 k-points, bands at 6 k-points, spin-polarised): 29 to 75 min each on 32 vCPUs (Intel Xeon).", "PBEsol+U single point, 2 runs (24 atoms, 4 k-points, spin-polarised): 35 s to 8.5 min each on 4 vCPUs (Intel Xeon).", "PBEsol+U search for the lowest filling of the orbitals (24 atoms, 4 k-points, spin-polarised, light settings): 7.7 min on 4 vCPUs (Intel Xeon).", "r²SCAN+rVV10 single point with independent-particle optics (24 atoms, 72 k-points, 181 empty bands, k·p interpolation between the k-points, spin-polarised): 2.3 h on 32 vCPUs (Intel Xeon).", "r²SCAN+rVV10 single point with independent-particle optics (24 atoms, 72 k-points, 1 k-point for the optics, 87 empty bands, spin-polarised): 2.6 min on 16 vCPUs (AMD EPYC).", "Together these used 131 vCPU-hours."]}}